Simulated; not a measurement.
{"formula": "CsGeAsCl6", "space_group": "P312", "property": "refractive index and optical absorption", "method": {"name": "r²SCAN+rVV10 by independent particles, moved to HSE06's gap, without excitons, local fields, phonons or spin–orbit coupling", "program": "dft", "known_error": "In our tests on 54 crystals with direct gaps over 1.2 eV, it missed the refractive index measured below the gap by 3% on average, while Abbe numbers were about a quarter too high, and absorption near the edge was often only half the measured."}, "notes": ["The onsets share the error of HSE06's gap. In our tests on 150 semiconductors to which it gave 1 to 4 eV, HSE06 missed the measured gap by 0.3 eV on average, and was up to about 1 eV too narrow in ionic ones.", "The remaining notes are on the crystal's structure and ground state.", "The gap of a halide in r²SCAN+rVV10 is typically 25 to 35% too narrow, by our tests."], "caution": "Some of these results are doubtful; see the notes after them.", "structure": {"cell": {"a": 6.649, "c": 7.763}, "sites": [["Cs", "1a", 0, 0, 0], ["Ge", "1d", "1/3", "2/3", 0.5], ["As", "1f", "2/3", "1/3", 0.5], ["Cl", "6l", 0.3748, 0.018, 0.6906]], "relaxed_in": "r²SCAN+rVV10", "starting_structure": "a guess, made by putting other elements into a known structure and scaling its cell"}, "values": {"refractive_index_at_long_wavelengths": 1.95, "electronic_permittivity": 3.8, "refractive_index_at_589_nm": 2.03, "refractive_index_at_589_nm_by_polarisation": {"across c": 2.04, "along c": 2.0}, "birefringence_at_long_wavelengths": 0.026, "birefringence_at_589_nm": 0.035, "abbe_number": 16, "onset_of_direct_absorption_at_1_per_μm_eV": 4.0, "onset_above_band_gap_eV": 0.14, "onset_of_direct_absorption_at_10_per_μm_eV": 4.07, "direct_absorption_at_589_nm_per_μm": 0, "efficiency_of_an_ideal_solar_cell_0.5_μm_thick_by_direct_absorption_percent": 0.0}, "ground_state": {"method": "r²SCAN+rVV10", "program": "dft", "energy_above_hull_meV_per_atom": 156, "magnetic_order": "none"}, "notes_on_the_results": {"notes": ["Every transition is moved up by 0.66 eV, which makes the least direct gap 3.92 eV, as in HSE06. The band gap in HSE06 is 3.85 eV, and without phonons nothing is absorbed between the two.", "The transition across r²SCAN+rVV10's least direct gap, at A, is weak: its Kane energy 2|p|²/m is 0.17 eV, as a mean over polarisations (0.00 across c and 0.52 along c). The first transition at that point whose mean Kane energy is 1 eV or more lies 0.40 eV higher.", "The polarisations' onsets lie close together: their spread, from where one reaches 1 per μm to where all do, is 0.06 eV.", "Up to 11 eV, the mean ε₂, smoothed by 0.1 eV, has peaks of 6.9 at 4.9 eV, 8.3 at 5.6 eV, 8.2 at 6.4 eV and 5.1 at 7.6 eV.", "Spin–orbit coupling, which is left out, narrows the band gap by 0.05 eV, and may move the onsets by as much."]}, "run_times": {"this_property": ["HSE06 single point with band energies (9 atoms, 3×3×3 k-mesh, bands at 5 k-points): 35 s on 16 vCPUs (Intel Xeon).", "r²SCAN+rVV10 single point with independent-particle optics (9 atoms, 81 k-points, 92 bands, k·p interpolation between the k-points): 63 s on 4 vCPUs (Intel Xeon).", "r²SCAN+rVV10 single point with independent-particle optics (9 atoms, 81 k-points, 1 k-point for the optics, 22 empty bands): 46 s on 4 vCPUs (Intel Xeon).", "Together these used 17 vCPU-minutes."]}}